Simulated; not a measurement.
{"series": "on several surfaces: SiMe₃(NMe₂) binds at X–H and loses NMe₂ as HNMe₂", "what_changes": "the surface", "about": "These values are gathered from the members' own records, and the series may have further members that aren't given here. A pair of members is compared in the methods that have both. The methods disagree on it if two put it in opposite orders, each by more than any stated margin, and it's otherwise too close to tell if one is within that margin. Signs are counted likewise. A percentage is null where the mean size is within the margin. Agreement between methods doesn't show that they're right.", "quantities": [{"quantity": "the barrier from the lowest earlier minimum on the surface to the saddle, in eV", "methods_and_checks": ["Plane-wave PAW DFT on slabs in VASP 6.6.1, with no zero-point terms. A learned potential proposed the structures, r²SCAN+rVV10 converged them, and any other method is a single point on those. This sort of step missed our check against measurements. Against 4 measured apparent activation energies, of silanes with silica's OH and of water with Al–CH₃, with zero-point terms added, r²SCAN+rVV10 was off by 0.27 eV on average (31% of their mean size), and too low in 2. On the same structures the error was 0.26 eV (30%) in HSE06-D3(BJ), 0.28 eV (33%) in rev-vdW-DF2, 0.48 eV (56%) in RPBE. Of 5 differences over 0.3 eV between those cases, r²SCAN+rVV10 had the right sign in 3, and was off by 0.45 eV (55%) on average. One reference was measured in supercritical CO₂, and one is our slope through two measured rates. No barrier of a metal precursor, or on a nitride, was checked. As a rough test of energies, one molecule's ligand exchanges in r²SCAN+rVV10 released this share of a whole cycle's measured heat, which includes the film's condensation: 72% for Al₂O₃. These checks, and any counts of repeated searches, are from calculations in our DFT code, another code. On our DFT code's structures for 81 cases, VASP's barriers and energies differed from that code's by a mean 0.016 eV in r²SCAN+rVV10 (1.4% of their mean size), by 0.009 eV or less in HSE06-D3(BJ) and RPBE (under 1%), and by 0.031 eV in rev-vdW-DF2 (3%). In the 38 quickest of 64 cases that were repeated whole, r²SCAN+rVV10's values differed by a median 0.013 eV (1%). But three of those searches ended with another path or site, and had values up to fourfold, or 1.5 eV, apart. RPBE has no dispersion term, so can put a state that dispersion binds, as it does a large adsorbed molecule, far too high. The methods' agreement is therefore also counted without it."], "members": [{"member": "chlorinated α-Al₂O₃(0001), with 5.1 terminal Cl and 5.1 bridging OH per nm²", "note": "Its own record lists a doubt. Its barrier is out of a deeper well, in which a bond has already changed.", "r²SCAN+rVV10": 3.08, "HSE06-D3(BJ)": 2.98, "rev-vdW-DF2": 2.94, "RPBE": 4.17}, {"member": "hydroxylated monoclinic HfO₂(-111), with 2.3 terminal OH, 2.3 bridging OH and 2.3 H₂O per nm²", "note": "Its own record lists a doubt.", "r²SCAN+rVV10": 0.55, "HSE06-D3(BJ)": 0.64, "rev-vdW-DF2": 0.53, "RPBE": 0.61}, {"member": "hydroxylated monoclinic ZrO₂(-111), with 2.3 terminal OH, 2.3 bridging OH and 2.3 H₂O per nm²", "r²SCAN+rVV10": 0.54, "HSE06-D3(BJ)": 0.63, "rev-vdW-DF2": 0.52, "RPBE": 0.78}], "agreement": {"margin": 0.03, "all methods but RPBE": {"on_each_member's_sign": {"agree": 3, "disagree": 0}, "on_each_pair's_order": {"agree": 2, "disagree": 0, "too_close_to_tell": 1}}, "all methods": {"on_each_member's_sign": {"agree": 3, "disagree": 0}, "on_each_pair's_order": {"agree": 2, "disagree": 0, "too_close_to_tell": 1}}, "HSE06-D3(BJ) against r²SCAN+rVV10": {"on_each_member's_sign": {"agree": 3, "disagree": 0}, "on_each_pair's_order": {"agree": 2, "disagree": 0, "too_close_to_tell": 1}, "mean_difference": 0.0267, "mean_absolute_difference_as_percent_of_the_mean_size": 6.7, "mean_absolute_difference_in_changes_between_members_as_percent_of_their_mean_size": 7.5}, "rev-vdW-DF2 against r²SCAN+rVV10": {"on_each_member's_sign": {"agree": 3, "disagree": 0}, "on_each_pair's_order": {"agree": 2, "disagree": 0, "too_close_to_tell": 1}, "mean_difference": -0.06, "mean_absolute_difference_as_percent_of_the_mean_size": 4.3, "mean_absolute_difference_in_changes_between_members_as_percent_of_their_mean_size": 4.7}, "RPBE against r²SCAN+rVV10": {"on_each_member's_sign": {"agree": 3, "disagree": 0}, "on_each_pair's_order": {"agree": 2, "disagree": 0, "too_close_to_tell": 1}, "mean_difference": 0.463, "mean_absolute_difference_as_percent_of_the_mean_size": 33.3, "mean_absolute_difference_in_changes_between_members_as_percent_of_their_mean_size": 40.6}}}, {"quantity": "the largest rise on the whole way from the reactants to the products, any desorption included, in eV", "methods_and_checks": ["Plane-wave PAW DFT on slabs in VASP 6.6.1, with no zero-point terms. A learned potential proposed the structures, r²SCAN+rVV10 converged them, and any other method is a single point on those. This sort of step missed our check against measurements. Against 4 measured apparent activation energies, of silanes with silica's OH and of water with Al–CH₃, with zero-point terms added, r²SCAN+rVV10 was off by 0.27 eV on average (31% of their mean size), and too low in 2. On the same structures the error was 0.26 eV (30%) in HSE06-D3(BJ), 0.28 eV (33%) in rev-vdW-DF2, 0.48 eV (56%) in RPBE. Of 5 differences over 0.3 eV between those cases, r²SCAN+rVV10 had the right sign in 3, and was off by 0.45 eV (55%) on average. One reference was measured in supercritical CO₂, and one is our slope through two measured rates. No barrier of a metal precursor, or on a nitride, was checked. As a rough test of energies, one molecule's ligand exchanges in r²SCAN+rVV10 released this share of a whole cycle's measured heat, which includes the film's condensation: 72% for Al₂O₃. These checks, and any counts of repeated searches, are from calculations in our DFT code, another code. On our DFT code's structures for 81 cases, VASP's barriers and energies differed from that code's by a mean 0.016 eV in r²SCAN+rVV10 (1.4% of their mean size), by 0.009 eV or less in HSE06-D3(BJ) and RPBE (under 1%), and by 0.031 eV in rev-vdW-DF2 (3%). In the 38 quickest of 64 cases that were repeated whole, r²SCAN+rVV10's values differed by a median 0.013 eV (1%). But three of those searches ended with another path or site, and had values up to fourfold, or 1.5 eV, apart. RPBE has no dispersion term, so can put a state that dispersion binds, as it does a large adsorbed molecule, far too high. The methods' agreement is therefore also counted without it."], "members": [{"member": "chlorinated α-Al₂O₃(0001), with 5.1 terminal Cl and 5.1 bridging OH per nm²", "note": "Its own record lists a doubt. Its barrier is out of a deeper well, in which a bond has already changed.", "r²SCAN+rVV10": 3.4, "HSE06-D3(BJ)": 3.26, "rev-vdW-DF2": 3.24, "RPBE": 4.17}, {"member": "hydroxylated monoclinic HfO₂(-111), with 2.3 terminal OH, 2.3 bridging OH and 2.3 H₂O per nm²", "note": "Its own record lists a doubt.", "r²SCAN+rVV10": 0.55, "HSE06-D3(BJ)": 0.64, "rev-vdW-DF2": 0.53, "RPBE": 1.3}, {"member": "hydroxylated monoclinic ZrO₂(-111), with 2.3 terminal OH, 2.3 bridging OH and 2.3 H₂O per nm²", "r²SCAN+rVV10": 0.65, "HSE06-D3(BJ)": 0.63, "rev-vdW-DF2": 0.53, "RPBE": 1.27}], "agreement": {"margin": 0.03, "all methods but RPBE": {"on_each_member's_sign": {"agree": 3, "disagree": 0}, "on_each_pair's_order": {"agree": 2, "disagree": 0, "too_close_to_tell": 1}}, "all methods": {"on_each_member's_sign": {"agree": 3, "disagree": 0}, "on_each_pair's_order": {"agree": 2, "disagree": 0, "too_close_to_tell": 1}}, "HSE06-D3(BJ) against r²SCAN+rVV10": {"on_each_member's_sign": {"agree": 3, "disagree": 0}, "on_each_pair's_order": {"agree": 2, "disagree": 0, "too_close_to_tell": 1}, "mean_difference": -0.0233, "mean_absolute_difference_as_percent_of_the_mean_size": 5.4, "mean_absolute_difference_in_changes_between_members_as_percent_of_their_mean_size": 8.1}, "rev-vdW-DF2 against r²SCAN+rVV10": {"on_each_member's_sign": {"agree": 3, "disagree": 0}, "on_each_pair's_order": {"agree": 2, "disagree": 0, "too_close_to_tell": 1}, "mean_difference": -0.1, "mean_absolute_difference_as_percent_of_the_mean_size": 6.5, "mean_absolute_difference_in_changes_between_members_as_percent_of_their_mean_size": 4.9}, "RPBE against r²SCAN+rVV10": {"on_each_member's_sign": {"agree": 3, "disagree": 0}, "on_each_pair's_order": {"agree": 2, "disagree": 0, "too_close_to_tell": 1}, "mean_difference": 0.713, "mean_absolute_difference_as_percent_of_the_mean_size": 46.5, "mean_absolute_difference_in_changes_between_members_as_percent_of_their_mean_size": 5.3}}}, {"quantity": "the saddle's energy from the gas, in eV", "methods_and_checks": ["Plane-wave PAW DFT on slabs in VASP 6.6.1, with no zero-point terms. A learned potential proposed the structures, r²SCAN+rVV10 converged them, and any other method is a single point on those. This sort of step missed our check against measurements. Against 4 measured apparent activation energies, of silanes with silica's OH and of water with Al–CH₃, with zero-point terms added, r²SCAN+rVV10 was off by 0.27 eV on average (31% of their mean size), and too low in 2. On the same structures the error was 0.26 eV (30%) in HSE06-D3(BJ), 0.28 eV (33%) in rev-vdW-DF2, 0.48 eV (56%) in RPBE. Of 5 differences over 0.3 eV between those cases, r²SCAN+rVV10 had the right sign in 3, and was off by 0.45 eV (55%) on average. One reference was measured in supercritical CO₂, and one is our slope through two measured rates. No barrier of a metal precursor, or on a nitride, was checked. As a rough test of energies, one molecule's ligand exchanges in r²SCAN+rVV10 released this share of a whole cycle's measured heat, which includes the film's condensation: 72% for Al₂O₃. These checks, and any counts of repeated searches, are from calculations in our DFT code, another code. On our DFT code's structures for 81 cases, VASP's barriers and energies differed from that code's by a mean 0.016 eV in r²SCAN+rVV10 (1.4% of their mean size), by 0.009 eV or less in HSE06-D3(BJ) and RPBE (under 1%), and by 0.031 eV in rev-vdW-DF2 (3%). In the 38 quickest of 64 cases that were repeated whole, r²SCAN+rVV10's values differed by a median 0.013 eV (1%). But three of those searches ended with another path or site, and had values up to fourfold, or 1.5 eV, apart. RPBE has no dispersion term, so can put a state that dispersion binds, as it does a large adsorbed molecule, far too high. The methods' agreement is therefore also counted without it."], "members": [{"member": "chlorinated α-Al₂O₃(0001), with 5.1 terminal Cl and 5.1 bridging OH per nm²", "note": "Its own record lists a doubt. Its barrier is out of a deeper well, in which a bond has already changed.", "r²SCAN+rVV10": 1.07, "HSE06-D3(BJ)": 0.96, "rev-vdW-DF2": 1.02, "RPBE": 3.0}, {"member": "hydroxylated monoclinic HfO₂(-111), with 2.3 terminal OH, 2.3 bridging OH and 2.3 H₂O per nm²", "note": "Its own record lists a doubt.", "r²SCAN+rVV10": -0.27, "HSE06-D3(BJ)": -0.29, "rev-vdW-DF2": -0.17, "RPBE": 1.1}, {"member": "hydroxylated monoclinic ZrO₂(-111), with 2.3 terminal OH, 2.3 bridging OH and 2.3 H₂O per nm²", "r²SCAN+rVV10": -0.28, "HSE06-D3(BJ)": -0.3, "rev-vdW-DF2": -0.18, "RPBE": 1.27}], "agreement": {"margin": 0.03, "all methods but RPBE": {"on_each_member's_sign": {"agree": 3, "disagree": 0}, "on_each_pair's_order": {"agree": 2, "disagree": 0, "too_close_to_tell": 1}}, "all methods": {"on_each_member's_sign": {"agree": 1, "disagree": 2}, "on_each_pair's_order": {"agree": 2, "disagree": 0, "too_close_to_tell": 1}}, "HSE06-D3(BJ) against r²SCAN+rVV10": {"on_each_member's_sign": {"agree": 3, "disagree": 0}, "on_each_pair's_order": {"agree": 2, "disagree": 0, "too_close_to_tell": 1}, "mean_difference": -0.05, "mean_absolute_difference_as_percent_of_the_mean_size": 9.3, "mean_absolute_difference_in_changes_between_members_as_percent_of_their_mean_size": 6.7}, "rev-vdW-DF2 against r²SCAN+rVV10": {"on_each_member's_sign": {"agree": 3, "disagree": 0}, "on_each_pair's_order": {"agree": 2, "disagree": 0, "too_close_to_tell": 1}, "mean_difference": 0.05, "mean_absolute_difference_as_percent_of_the_mean_size": 15.4, "mean_absolute_difference_in_changes_between_members_as_percent_of_their_mean_size": 11.1}, "RPBE against r²SCAN+rVV10": {"on_each_member's_sign": {"agree": 1, "disagree": 2}, "on_each_pair's_order": {"agree": 2, "disagree": 0, "too_close_to_tell": 1}, "mean_difference": 1.62, "mean_absolute_difference_as_percent_of_the_mean_size": 299.4, "mean_absolute_difference_in_changes_between_members_as_percent_of_their_mean_size": 41.5}}}, {"quantity": "the adsorption energy, in eV", "methods_and_checks": ["Plane-wave PAW DFT on slabs in VASP 6.6.1, with no zero-point terms. A learned potential proposed the structures, r²SCAN+rVV10 converged them, and any other method is a single point on those. This sort of step missed our check against measurements. Against 4 measured apparent activation energies, of silanes with silica's OH and of water with Al–CH₃, with zero-point terms added, r²SCAN+rVV10 was off by 0.27 eV on average (31% of their mean size), and too low in 2. On the same structures the error was 0.26 eV (30%) in HSE06-D3(BJ), 0.28 eV (33%) in rev-vdW-DF2, 0.48 eV (56%) in RPBE. Of 5 differences over 0.3 eV between those cases, r²SCAN+rVV10 had the right sign in 3, and was off by 0.45 eV (55%) on average. One reference was measured in supercritical CO₂, and one is our slope through two measured rates. No barrier of a metal precursor, or on a nitride, was checked. As a rough test of energies, one molecule's ligand exchanges in r²SCAN+rVV10 released this share of a whole cycle's measured heat, which includes the film's condensation: 72% for Al₂O₃. These checks, and any counts of repeated searches, are from calculations in our DFT code, another code. On our DFT code's structures for 81 cases, VASP's barriers and energies differed from that code's by a mean 0.016 eV in r²SCAN+rVV10 (1.4% of their mean size), by 0.009 eV or less in HSE06-D3(BJ) and RPBE (under 1%), and by 0.031 eV in rev-vdW-DF2 (3%). In the 38 quickest of 64 cases that were repeated whole, r²SCAN+rVV10's values differed by a median 0.013 eV (1%). But three of those searches ended with another path or site, and had values up to fourfold, or 1.5 eV, apart. RPBE has no dispersion term, so can put a state that dispersion binds, as it does a large adsorbed molecule, far too high. The methods' agreement is therefore also counted without it."], "members": [{"member": "chlorinated α-Al₂O₃(0001), with 5.1 terminal Cl and 5.1 bridging OH per nm²", "note": "Its own record lists a doubt. Its barrier is out of a deeper well, in which a bond has already changed.", "r²SCAN+rVV10": -0.31, "HSE06-D3(BJ)": -0.38, "rev-vdW-DF2": -0.3, "RPBE": 0.22}, {"member": "hydroxylated monoclinic HfO₂(-111), with 2.3 terminal OH, 2.3 bridging OH and 2.3 H₂O per nm²", "note": "Its own record lists a doubt.", "r²SCAN+rVV10": -0.82, "HSE06-D3(BJ)": -0.92, "rev-vdW-DF2": -0.7, "RPBE": 0.49}, {"member": "hydroxylated monoclinic ZrO₂(-111), with 2.3 terminal OH, 2.3 bridging OH and 2.3 H₂O per nm²", "r²SCAN+rVV10": -0.82, "HSE06-D3(BJ)": -0.93, "rev-vdW-DF2": -0.7, "RPBE": 0.49}], "agreement": {"margin": 0.03, "all methods but RPBE": {"on_each_member's_sign": {"agree": 3, "disagree": 0}, "on_each_pair's_order": {"agree": 2, "disagree": 0, "too_close_to_tell": 1}}, "all methods": {"on_each_member's_sign": {"agree": 0, "disagree": 3}, "on_each_pair's_order": {"agree": 0, "disagree": 2, "too_close_to_tell": 1}}, "HSE06-D3(BJ) against r²SCAN+rVV10": {"on_each_member's_sign": {"agree": 3, "disagree": 0}, "on_each_pair's_order": {"agree": 2, "disagree": 0, "too_close_to_tell": 1}, "mean_difference": -0.0933, "mean_absolute_difference_as_percent_of_the_mean_size": 14.4, "mean_absolute_difference_in_changes_between_members_as_percent_of_their_mean_size": 7.8}, "rev-vdW-DF2 against r²SCAN+rVV10": {"on_each_member's_sign": {"agree": 3, "disagree": 0}, "on_each_pair's_order": {"agree": 2, "disagree": 0, "too_close_to_tell": 1}, "mean_difference": 0.0833, "mean_absolute_difference_as_percent_of_the_mean_size": 12.8, "mean_absolute_difference_in_changes_between_members_as_percent_of_their_mean_size": 21.6}, "RPBE against r²SCAN+rVV10": {"on_each_member's_sign": {"agree": 0, "disagree": 3}, "on_each_pair's_order": {"agree": 0, "disagree": 2, "too_close_to_tell": 1}, "mean_difference": 1.05, "mean_absolute_difference_as_percent_of_the_mean_size": 161.5, "mean_absolute_difference_in_changes_between_members_as_percent_of_their_mean_size": 152.9}}}, {"quantity": "the reaction energy, in eV", "methods_and_checks": ["Plane-wave PAW DFT on slabs in VASP 6.6.1, with no zero-point terms. A learned potential proposed the structures, r²SCAN+rVV10 converged them, and any other method is a single point on those. This sort of step missed our check against measurements. Against 4 measured apparent activation energies, of silanes with silica's OH and of water with Al–CH₃, with zero-point terms added, r²SCAN+rVV10 was off by 0.27 eV on average (31% of their mean size), and too low in 2. On the same structures the error was 0.26 eV (30%) in HSE06-D3(BJ), 0.28 eV (33%) in rev-vdW-DF2, 0.48 eV (56%) in RPBE. Of 5 differences over 0.3 eV between those cases, r²SCAN+rVV10 had the right sign in 3, and was off by 0.45 eV (55%) on average. One reference was measured in supercritical CO₂, and one is our slope through two measured rates. No barrier of a metal precursor, or on a nitride, was checked. As a rough test of energies, one molecule's ligand exchanges in r²SCAN+rVV10 released this share of a whole cycle's measured heat, which includes the film's condensation: 72% for Al₂O₃. These checks, and any counts of repeated searches, are from calculations in our DFT code, another code. On our DFT code's structures for 81 cases, VASP's barriers and energies differed from that code's by a mean 0.016 eV in r²SCAN+rVV10 (1.4% of their mean size), by 0.009 eV or less in HSE06-D3(BJ) and RPBE (under 1%), and by 0.031 eV in rev-vdW-DF2 (3%). In the 38 quickest of 64 cases that were repeated whole, r²SCAN+rVV10's values differed by a median 0.013 eV (1%). But three of those searches ended with another path or site, and had values up to fourfold, or 1.5 eV, apart. RPBE has no dispersion term, so can put a state that dispersion binds, as it does a large adsorbed molecule, far too high. The methods' agreement is therefore also counted without it."], "members": [{"member": "chlorinated α-Al₂O₃(0001), with 5.1 terminal Cl and 5.1 bridging OH per nm²", "note": "Its own record lists a doubt. Its barrier is out of a deeper well, in which a bond has already changed.", "r²SCAN+rVV10": 1.18, "HSE06-D3(BJ)": 1.02, "rev-vdW-DF2": 1.12, "RPBE": 2.43}, {"member": "hydroxylated monoclinic HfO₂(-111), with 2.3 terminal OH, 2.3 bridging OH and 2.3 H₂O per nm²", "note": "Its own record lists a doubt.", "r²SCAN+rVV10": -0.92, "HSE06-D3(BJ)": -1.02, "rev-vdW-DF2": -0.76, "RPBE": -0.23}, {"member": "hydroxylated monoclinic ZrO₂(-111), with 2.3 terminal OH, 2.3 bridging OH and 2.3 H₂O per nm²", "r²SCAN+rVV10": -0.92, "HSE06-D3(BJ)": -1.04, "rev-vdW-DF2": -0.78, "RPBE": -0.23}], "agreement": {"margin": 0.03, "all methods but RPBE": {"on_each_member's_sign": {"agree": 3, "disagree": 0}, "on_each_pair's_order": {"agree": 2, "disagree": 0, "too_close_to_tell": 1}}, "all methods": {"on_each_member's_sign": {"agree": 3, "disagree": 0}, "on_each_pair's_order": {"agree": 2, "disagree": 0, "too_close_to_tell": 1}}, "HSE06-D3(BJ) against r²SCAN+rVV10": {"on_each_member's_sign": {"agree": 3, "disagree": 0}, "on_each_pair's_order": {"agree": 2, "disagree": 0, "too_close_to_tell": 1}, "mean_difference": -0.127, "mean_absolute_difference_as_percent_of_the_mean_size": 12.6, "mean_absolute_difference_in_changes_between_members_as_percent_of_their_mean_size": 2.9}, "rev-vdW-DF2 against r²SCAN+rVV10": {"on_each_member's_sign": {"agree": 3, "disagree": 0}, "on_each_pair's_order": {"agree": 2, "disagree": 0, "too_close_to_tell": 1}, "mean_difference": 0.08, "mean_absolute_difference_as_percent_of_the_mean_size": 11.9, "mean_absolute_difference_in_changes_between_members_as_percent_of_their_mean_size": 10.5}, "RPBE against r²SCAN+rVV10": {"on_each_member's_sign": {"agree": 3, "disagree": 0}, "on_each_pair's_order": {"agree": 2, "disagree": 0, "too_close_to_tell": 1}, "mean_difference": 0.877, "mean_absolute_difference_as_percent_of_the_mean_size": 87.1, "mean_absolute_difference_in_changes_between_members_as_percent_of_their_mean_size": 26.7}}}]}